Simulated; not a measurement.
{"formula": "Eu2O3", "space_group": "C2/m", "property": "Bader charges", "method": {"name": "r²SCAN, with Bader's analysis of the density", "program": "our DFT code", "known_error": "In our tests on over 100 crystals, our DFT code's and VASP's mean charges of an element differed by 0.01 e in the median, and by about 0.3 e at most, in perchlorates, where our DFT code's match a calculation with all the electrons."}, "notes": ["Sites are numbered by element in the order of the structure's list, and are given only where an element's atoms differ by 0.05 e or more.", "A Bader charge is not an oxidation state: in a salt it's usually smaller, and in an alloy it also counts how the atoms share the space.", "Our own script averages the atoms' charges, and gives any maximum of the density on a bond between two like atoms of a non-metal or metalloid to those atoms.", "The remaining notes are on the crystal's structure and ground state.", "A real form can lie above another if it is made at high pressure or temperature. DFT can also misrank two forms, as r²SCAN puts rutile above anatase, and hcp Co above bcc.", "r²SCAN puts Eu's filled 4f levels too high, which narrows the gap of a compound of divalent Eu or closes it, and its volume can be 5% too small. It also binds trivalent Eu too weakly, by about 0.6 eV for each Eu atom beyond its usual error, in our test against measurement.", "Beside the open 4f shell of trivalent Ce, Eu or Yb, the gap in r²SCAN usually opens at the 4f levels, and was 4 to 8 times too narrow in our tests on five oxides.", "r²SCAN can choose the wrong magnetic order, or give one to a crystal that really has none."], "caution": "The crystal's structure or ground state is in some doubt; see the notes after the results.", "values": {"mean_charges_e": {"Eu": 2.03, "O": -1.35}, "charges_of_unlike_sites_e": {"O1": -1.4, "O2": -1.34, "O3": -1.36, "O4": -1.33, "O5": -1.35}, "mean_basin_volumes_Å3": {"Eu": 15.3, "O": 14.2}}, "structure": {"cell": {"a": 13.88, "b": 3.648, "c": 8.786, "beta": 99.49}, "sites": [["Eu", "4i", 0.1371, 0, 0.4911], ["Eu", "4i", 0.186, 0, 0.1356], ["Eu", "4i", 0.4656, 0, 0.1902], ["O", "2a", 0, 0, 0], ["O", "4i", 0.0256, 0, 0.6571], ["O", "4i", 0.2983, 0, 0.3696], ["O", "4i", 0.3251, 0, 0.0252], ["O", "4i", 0.3704, 0, 0.7107]], "relaxed_in": "r²SCAN", "starting_structure": "a calculated one from the Materials Project"}, "ground_state": {"method": "r²SCAN", "program": "our DFT code", "energy_above_hull_meV_per_atom": 28, "magnetic_order": "ferromagnetic"}, "notes_on_the_results": {"notes": ["The remaining notes are on the crystal's structure and ground state.", "The crystal lies 28 meV per atom above another structure of this formula, a measured one (COD 2300536) in space group Ia-3.", "Its Eu has a moment of about 6 μB, which marks it as trivalent, or nearly so. The real trivalent ion has no moment in its ground state, since its orbital moment, which is left out here, cancels its spin. r²SCAN also puts its one empty majority-spin 4f level at or just above the Fermi level, which closes any real gap or makes it far too narrow."]}, "run_times": {"this_property": ["Our DFT code, r²SCAN single point with Bader charges (15 atoms, 432 k-points, spin-polarised): 3.2 min on 16 vCPUs (AMD EPYC)."]}}